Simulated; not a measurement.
{"formula": "La2Ni9Ge", "space_group": "Cmmm", "property": "relaxed structure and formation energy", "method": {"name": "r²SCAN", "program": "dft", "known_error": "On magnetic metals in our tests, it missed measured formation enthalpies by 0.08 eV per atom and volumes by 2% on average. Its competing phases and elements may have used any of our builds. Put on one zero, their energies agreed within 0.13 meV per atom in nine of ten, but about one magnetic run in fifty ended in another state."}, "notes": ["A learned potential took the relaxation's first steps, and DFT finished it. No distortion of lower symmetry was looked for, except any that an order of spins or orbitals brings, so the crystal may be unstable against one.", "The hull is built from a list of measured and predicted phases of these elements, in the same method. Most of those were relaxed by a learned potential and then loosely by DFT, which in a few left the potential's cell as it was.", "In our tests the cohesive energies of 22 transition metals missed by 0.4 eV per atom on average, and a compound carries its elements' errors in proportion.", "The states at the Fermi level are averaged over about 0.1 eV.", "A label such as Ni1 counts that element's sites, in the structure's order.", "The formation energy is relative to double hcp La, ferromagnetic fcc Ni and diamond Ge.", "Our list of phases has no other structure of this formula, so none was compared."], "caution": "Some of these results are doubtful; see the notes after them.", "values": {"formation_energy_eV_per_atom": -0.328, "energy_above_hull_meV_per_atom": 0, "cohesive_energy_eV_per_atom": 4.8, "band_gap_eV": 0.0, "states_at_fermi_level_per_eV_per_atom": 0.68, "unenhanced_sommerfeld_coefficient_mJ_per_K2_per_mol_of_atoms": 1.61, "density_g_per_cm3": 8.55, "volume_Å3_per_atom": 14.22, "magnetic_order": "ferromagnetic", "kind_of_order_is_decided_in_this_method": true, "net_moment_μB_per_formula_unit": 1.53, "dimensions_of_bonding": 3, "is_polar": false, "nearest_neighbours_Å": {"Ni–Ni": 2.43, "Ni–Ge": 2.46, "La–Ni": 2.83}, "neighbours": {"La": "16 Ni at 2.83 to 3.22 Å, 2 Ge at 3.27 Å and 1 La at 3.81 Å", "Ni1": "8 Ni (4 at 2.43 and 4 at 2.47 Å) and 4 La at 3.16 Å [icosahedron]", "Ni2": "8 Ni (4 at 2.45, 2 at 2.47 and 2 at 2.53 Å) and 4 La at 3.12 Å [icosahedron]", "Ni3": "2 Ge at 2.47 Å, 6 Ni (4 at 2.48 and 2 at 2.53 Å) and 4 La at 3.22 Å", "Ni4": "8 Ni (5 at 2.43 to 2.48 and 3 at 2.83 to 2.90 Å), 1 Ge at 2.46 Å and 3 La (1 at 2.83 and 2 at 2.90 Å)", "Ge": "8 Ni (4 at 2.46 and 4 at 2.47 Å) and 4 La at 3.27 Å [icosahedron]"}, "lowest_mixture_of_other_formulas": [{"formula": "LaNi5", "space_group": "P6/mmm", "share_of_atoms": 0.5, "formation_energy_eV_per_atom": -0.235, "structure_is_from": "the Materials Project"}, {"formula": "LaNi4Ge", "space_group": "Cmmm", "share_of_atoms": 0.5, "formation_energy_eV_per_atom": -0.419, "structure_is_by_analogy": true}], "energy_above_that_mixture_meV_per_atom": -1}, "structure": {"cell": {"a": 5.055, "b": 8.487, "c": 7.955}, "sites": [["La", "4k", 0, 0, 0.2394], ["Ni", "2b", 0.5, 0, 0], ["Ni", "4e", 0.25, 0.25, 0], ["Ni", "4f", 0.25, 0.25, 0.5], ["Ni", "8n", 0, 0.3333, 0.2477], ["Ge", "2c", 0.5, 0, 0.5]], "relaxed_in": "r²SCAN", "before_relaxation": {"source": "a guess, made by putting other elements into another crystal's structure, and relaxing or resizing it with learned potentials", "space_group": "Cmmm", "cell": {"a": 5.057, "b": 8.472, "c": 7.963}, "sites": [["La", "4k", 0, 0, 0.2395], ["Ni", "2b", 0.5, 0, 0], ["Ni", "4e", 0.25, 0.25, 0], ["Ni", "4f", 0.25, 0.25, 0.5], ["Ni", "8n", 0, 0.3334, 0.2484], ["Ge", "2c", 0.5, 0, 0.5]]}}, "notes_on_the_results": {"notes": ["The relaxed crystal is itself among the listed phases, one built by analogy with a form of La₂Ni₉Al.", "DFT often gives a metal weak moments that the real one lacks, so this one's may not be real."]}, "run_times": {"relaxation_and_ground_state": ["The learned potential PET-OMat, first guess at the structure, which DFT may not use (12 atoms): 10 s on 4 vCPUs (AMD EPYC).", "r²SCAN single point, 11 runs (12 atoms): from 14 s (180 k-points, light settings) to 39 s (180 k-points, spin-polarised, light settings) on 4 vCPUs, summing to 5.0 min.", "r²SCAN single point, 20 runs (spin-polarised): from 13 s (12 atoms, 180 k-points, light settings) to 64 s (24 atoms, 300 k-points) on 16 vCPUs (AMD EPYC), summing to 7.5 min.", "r²SCAN relaxation (12 atoms, 256 k-points, spin-polarised, 5 steps): 19 s on 16 vCPUs (AMD EPYC).", "r²SCAN single point, 5 runs (24 atoms, spin-polarised, light settings): from 2.0 min (90 k-points) to 3.4 min (120 k-points) on 16 vCPUs (AMD EPYC), summing to 12 min.", "r²SCAN single point with band energies (12 atoms, 600 k-points, bands at 223 k-points, spin-polarised): 42 s on 16 vCPUs (AMD EPYC).", "Together these used 5.9 vCPU-hours."]}}